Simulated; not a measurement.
{"material": "In₀.₅₆₂₅Al₀.₄₃₇₅As₀.₁₈₇₅P₀.₇₅Sb₀.₀₆₂₅/Ge on GaAs(110)", "family": "junctions between semiconductors of different families", "design": {"substrate": "GaAs", "face": "110", "first": "In0.5625Al0.4375As0.1875P0.75Sb0.0625", "second": "Ge"}, "junction": "In₀.₅₆₂₅Al₀.₄₃₇₅As₀.₁₈₇₅P₀.₇₅Sb₀.₀₆₂₅/Ge on GaAs(110)", "substrate": "GaAs", "face": "110", "method": "VASP 6.6.1. Each layer is strained to the substrate's lattice and relaxed in r²SCAN+rVV10. Its band edges are HSE06's, plus the shift that spin–orbit coupling gives the valence edge in r²SCAN. A superlattice of the two, relaxed in r²SCAN, lines them up. An alloy's conduction edge is the centre of its lowest unfolded valley. In the first layer, high levels have a lower weight in that centre, which falls to nothing between 1.2 and 1.6 eV above the mean energy of the lower half of the valley's weight. In the first layer, the small cell gives only each valley's mean over its equivalent points, which is split as the same strain splits it in the parent crystals, by their HSE06 runs. A parent with no gap, or with no run under this sign of strain, takes a similar crystal's splitting. An alloy's valence edge comes from the centre of its cell's three top levels, split again by the standard three-band formula, with its parents' calculated splitting under this strain and the cell's own strength of spin–orbit coupling.", "check_against_measurements": {"summary": "Against 14 measured junctions between families, the barrier for holes missed by 0.38 eV on average and by up to 0.75. Ten have germanium or its tin alloy as one side, six of them from one laboratory, and all ten steps came out too large in size. Only two join a III–V to a II–VI, and both came out about 0.2 eV too small. The other two, with silicon and copper chloride, came out 0.6 eV too small, and silicon-rich layers were left out of these rules after that was seen. Ten were measured on (001), where the offset depends on the interface's make-up, and all were calculated on (110). Barriers for electrons missed by 0.34 on average, their changes were no better than predicting none, and the gaps weren't scored.", "properties": {"barrier for holes": {"bar": "missed, with values 0.38 eV off on average against a bar of 0.34, though its error in a change is 0.17 where predicting no change has 0.49", "least_change_taken_as_resolved": "0.65 eV"}}, "failed": {"barrier for electrons": "an error in a change of 0.34 eV, against a bar of 0.17 and 0.33 for predicting no change"}}, "limits": "The atoms are at rest and the interfaces abrupt. Each layer is taken as coherent and uniform, whether or not it could be grown so. This method's gaps are mostly too small, by up to about 0.3 eV in cubic III–V compounds, 0.5 in cubic II–VI ones and 0.9 in ZnO, so it can close a narrow gap that is really open. Real interfaces between families mix and dope each other, which is left out. Against the centre of the top levels in cells of 256 atoms, in r²SCAN without spin–orbit coupling, an alloy's valence edge was mostly within 0.04 eV, but up to 0.12 too low in alloys of very unlike anions, whose highest, partly localised level lay up to 0.18 above it. The small cell also mixes the valleys, so the conduction edge can lie 0.3 eV or more above the cell's lowest level, and is then uncertain by about 0.1. The check against measurements was made without the lower weight of high levels or the parents' splitting of the valleys, so it doesn't test those steps.", "definition": "A barrier is the step in energy that a carrier meets in passing from the first layer into the second, as the mean of the superlattice's two interfaces. For electrons it is the second layer's conduction edge less the first's, and for holes the first layer's valence edge less the second's.", "barriers_eV": {"HSE06": {"electrons": -0.136, "holes": -0.794}, "HSE06 with spin–orbit coupling": {"electrons": -0.136, "holes": -0.836}}, "alignment_as_calculated": "of type I, with both carriers in the second layer, though its smaller barrier is near enough to zero for the method's error to change the type", "first_layer": {"material": "In0.5625Al0.4375As0.1875P0.75Sb0.0625", "cell": "one special quasirandom structure of 32 atoms", "unstrained_a_by_Vegards_law_A": 5.78, "mean_strain_in_plane_percent": -2.23, "strain_along_growth_axis_percent": 1.33, "mean_tensile_stress_in_plane_GPa": -3.2, "mean_bond_lengths_A": {"Al–As": 2.427, "Al–P": 2.372, "Al–Sb": 2.571, "In–As": 2.583, "In–P": 2.526, "In–Sb": 2.718}, "band_gap_eV": {"HSE06": 1.737, "HSE06 with spin–orbit coupling": 1.684}, "HSE06_valleys_above_conduction_edge_eV": {"X": [0.22, 0.22, 0.0], "Δ": [0.31, 0.31, 0.1], "Γ": [0.22], "L": [0.77, 0.77, 0.39, 0.39]}, "splitting_of_top_two_valence_bands_from_its_parents_under_this_strain_eV": 0.124, "small_cells_own_highest_level_above_the_valence_edge_eV": 0.113, "structure_before_relaxing": {"cell_A": [[7.992, 0.0, 0.0], [0.0, 11.302, 0.0], [0.0, 0.0, 8.286]], "symbols": ["In", "As", "In", "P", "In", "P", "In", "As", "Al", "As", "Al", "P", "In", "P", "In", "P", "Al", "P", "Al", "P", "In", "P", "In", "Sb", "Al", "P", "Al", "P", "Al", "P", "In", "P"], "positions_A": [[0.0, 0.0, 1.036], [0.0, 1.413, 3.107], [1.998, 2.826, 3.107], [1.998, 4.238, 1.036], [0.0, 0.0, 5.178], [0.0, 1.413, 7.25], [1.998, 2.826, 7.25], [1.998, 4.238, 5.178], [0.0, 5.651, 1.036], [0.0, 7.064, 3.107], [1.998, 8.476, 3.107], [1.998, 9.889, 1.036], [0.0, 5.651, 5.178], [0.0, 7.064, 7.25], [1.998, 8.476, 7.25], [1.998, 9.889, 5.178], [3.996, 0.0, 1.036], [3.996, 1.413, 3.107], [5.994, 2.826, 3.107], [5.994, 4.238, 1.036], [3.996, 0.0, 5.178], [3.996, 1.413, 7.25], [5.994, 2.826, 7.25], [5.994, 4.238, 5.178], [3.996, 5.651, 1.036], [3.996, 7.064, 3.107], [5.994, 8.476, 3.107], [5.994, 9.889, 1.036], [3.996, 5.651, 5.178], [3.996, 7.064, 7.25], [5.994, 8.476, 7.25], [5.994, 9.889, 5.178]]}, "structure_after_relaxing": {"cell_A": [[7.992, 0.0, 0.0], [0.0, 11.302, 0.0], [0.0, 0.0, 8.283]], "symbols": ["In", "As", "In", "P", "In", "P", "In", "As", "Al", "As", "Al", "P", "In", "P", "In", "P", "Al", "P", "Al", "P", "In", "P", "In", "Sb", "Al", "P", "Al", "P", "Al", "P", "In", "P"], "positions_A": [[0.007, -0.107, 1.052], [-0.071, 1.489, 3.069], [2.073, 2.913, 3.028], [2.003, 4.433, 1.026], [-0.014, -0.052, 5.154], [0.023, 1.328, 7.273], [2.038, 2.841, 7.335], [2.117, 4.306, 5.195], [-0.017, 5.671, 1.038], [0.004, 7.205, 2.954], [2.072, 8.498, 3.073], [2.132, 9.861, 1.156], [0.057, 5.825, 5.169], [-0.002, 7.023, 7.39], [2.043, 8.481, 7.312], [2.018, 9.757, 5.086], [4.0, -0.044, 1.066], [4.073, 1.378, 2.947], [5.922, 2.816, 2.915], [5.976, 4.353, 1.125], [4.013, 0.007, 5.119], [3.979, 1.228, 7.371], [5.965, 2.768, 7.421], [5.889, 4.196, 5.095], [3.999, 5.704, 1.067], [3.978, 7.081, 3.077], [5.91, 8.48, 3.074], [5.868, 9.844, 1.137], [3.936, 5.852, 5.15], [3.991, 6.899, 7.278], [5.945, 8.462, 7.292], [5.974, 9.732, 5.086]]}}, "second_layer": {"material": "Ge", "cell": "four atoms", "unstrained_a_by_Vegards_law_A": 5.65, "mean_strain_in_plane_percent": 0.02, "strain_along_growth_axis_percent": 0.04, "mean_tensile_stress_in_plane_GPa": -0.0, "mean_bond_lengths_A": {"Ge–Ge": 2.447}, "band_gap_eV": {"HSE06": 0.806, "HSE06 with spin–orbit coupling": 0.711}, "HSE06_valleys_above_conduction_edge_eV": {"L": [0.0, 0.0, -0.0, -0.0], "Γ": [0.08], "Δ": [0.24, 0.24, 0.24], "X": [0.44, 0.44, 0.44]}, "r2SCAN_splitting_of_top_two_valence_bands_eV": 0.002, "structure_before_relaxing": {"cell_A": [[3.996, 0.0, 0.0], [0.0, 5.651, 0.0], [0.0, 0.0, 3.995]], "symbols": ["Ge", "Ge", "Ge", "Ge"], "positions_A": [[0.0, 0.0, 0.999], [0.0, 1.413, 2.996], [1.998, 2.826, 2.996], [1.998, 4.238, 0.999]]}, "structure_after_relaxing": {"cell_A": [[3.996, 0.0, 0.0], [0.0, 5.651, 0.0], [0.0, 0.0, 3.997]], "symbols": ["Ge", "Ge", "Ge", "Ge"], "positions_A": [[0.0, 0.0, 0.999], [-0.0, 1.413, 2.998], [1.998, 2.826, 2.998], [1.998, 4.238, 0.999]]}}, "superlattice_before_relaxing": {"cell_A": [[7.992, 0.0, 0.0], [0.0, 11.302, 0.0], [0.0, 0.0, 32.553]], "symbols": ["In", "As", "In", "P", "In", "P", "In", "As", "Al", "As", "Al", "P", "In", "P", "In", "P", "Al", "P", "Al", "P", "In", "P", "In", "Sb", "Al", "P", "Al", "P", "Al", "P", "In", "P", "In", "As", "In", "P", "In", "P", "In", "As", "Al", "As", "Al", "P", "In", "P", "In", "P", "Al", "P", "Al", "P", "In", "P", "In", "Sb", "Al", "P", "Al", "P", "Al", "P", "In", "P", "Ge", "Ge", "Ge", "Ge", "Ge", "Ge", "Ge", "Ge", "Ge", "Ge", "Ge", "Ge", "Ge", "Ge", "Ge", "Ge", "Ge", "Ge", "Ge", "Ge", "Ge", "Ge", "Ge", "Ge", "Ge", "Ge", "Ge", "Ge", "Ge", "Ge", "Ge", "Ge", "Ge", "Ge", "Ge", "Ge", "Ge", "Ge", "Ge", "Ge", "Ge", "Ge", "Ge", "Ge", "Ge", "Ge", "Ge", "Ge", "Ge", "Ge", "Ge", "Ge", "Ge", "Ge", "Ge", "Ge", "Ge", "Ge", "Ge", "Ge", "Ge", "Ge", "Ge", "Ge"], "positions_A": [[0.007, 11.195, 1.052], [7.921, 1.489, 3.069], [2.073, 2.913, 3.028], [2.003, 4.433, 1.026], [7.978, 11.25, 5.154], [0.023, 1.328, 7.273], [2.038, 2.841, 7.335], [2.117, 4.306, 5.195], [7.975, 5.671, 1.038], [0.004, 7.205, 2.954], [2.072, 8.498, 3.073], [2.132, 9.861, 1.156], [0.057, 5.825, 5.169], [7.99, 7.023, 7.39], [2.043, 8.481, 7.312], [2.018, 9.757, 5.086], [4.0, 11.258, 1.066], [4.073, 1.378, 2.947], [5.922, 2.816, 2.915], [5.976, 4.353, 1.125], [4.013, 0.007, 5.119], [3.979, 1.228, 7.371], [5.965, 2.768, 7.421], [5.889, 4.196, 5.095], [3.999, 5.704, 1.067], [3.978, 7.081, 3.077], [5.91, 8.48, 3.074], [5.868, 9.844, 1.137], [3.936, 5.852, 5.15], [3.991, 6.899, 7.278], [5.945, 8.462, 7.292], [5.974, 9.732, 5.086], [0.007, 11.195, 9.334], [7.921, 1.489, 11.352], [2.073, 2.913, 11.311], [2.003, 4.433, 9.309], [7.978, 11.25, 13.437], [0.023, 1.328, 15.555], [2.038, 2.841, 15.618], [2.117, 4.306, 13.478], [7.975, 5.671, 9.321], [0.004, 7.205, 11.237], [2.072, 8.498, 11.356], [2.132, 9.861, 9.439], [0.057, 5.825, 13.452], [7.99, 7.023, 15.673], [2.043, 8.481, 15.595], [2.018, 9.757, 13.369], [4.0, 11.258, 9.349], [4.073, 1.378, 11.23], [5.922, 2.816, 11.197], [5.976, 4.353, 9.408], [4.013, 0.007, 13.402], [3.979, 1.228, 15.654], [5.965, 2.768, 15.704], [5.889, 4.196, 13.378], [3.999, 5.704, 9.349], [3.978, 7.081, 11.36], [5.91, 8.48, 11.357], [5.868, 9.844, 9.42], [3.936, 5.852, 13.433], [3.991, 6.899, 15.561], [5.945, 8.462, 15.574], [5.974, 9.732, 13.369], [0.0, 0.0, 17.565], [0.0, 1.413, 19.564], [1.998, 2.826, 19.564], [1.998, 4.238, 17.565], [0.0, 0.0, 21.562], [0.0, 1.413, 23.56], [1.998, 2.826, 23.56], [1.998, 4.238, 21.562], [0.0, 0.0, 25.559], [0.0, 1.413, 27.557], [1.998, 2.826, 27.557], [1.998, 4.238, 25.559], [0.0, 0.0, 29.556], [0.0, 1.413, 31.554], [1.998, 2.826, 31.554], [1.998, 4.238, 29.556], [0.0, 5.651, 17.565], [0.0, 7.064, 19.564], [1.998, 8.477, 19.564], [1.998, 9.889, 17.565], [0.0, 5.651, 21.562], [0.0, 7.064, 23.56], [1.998, 8.477, 23.56], [1.998, 9.889, 21.562], [0.0, 5.651, 25.559], [0.0, 7.064, 27.557], [1.998, 8.477, 27.557], [1.998, 9.889, 25.559], [0.0, 5.651, 29.556], [0.0, 7.064, 31.554], [1.998, 8.477, 31.554], [1.998, 9.889, 29.556], [3.996, 0.0, 17.565], [3.996, 1.413, 19.564], [5.994, 2.826, 19.564], [5.994, 4.238, 17.565], [3.996, 0.0, 21.562], [3.996, 1.413, 23.56], [5.994, 2.826, 23.56], [5.994, 4.238, 21.562], [3.996, 0.0, 25.559], [3.996, 1.413, 27.557], [5.994, 2.826, 27.557], [5.994, 4.238, 25.559], [3.996, 0.0, 29.556], [3.996, 1.413, 31.554], [5.994, 2.826, 31.554], [5.994, 4.238, 29.556], [3.996, 5.651, 17.565], [3.996, 7.064, 19.564], [5.994, 8.477, 19.564], [5.994, 9.889, 17.565], [3.996, 5.651, 21.562], [3.996, 7.064, 23.56], [5.994, 8.477, 23.56], [5.994, 9.889, 21.562], [3.996, 5.651, 25.559], [3.996, 7.064, 27.557], [5.994, 8.477, 27.557], [5.994, 9.889, 25.559], [3.996, 5.651, 29.556], [3.996, 7.064, 31.554], [5.994, 8.477, 31.554], [5.994, 9.889, 29.556]]}, "superlattice_after_relaxing": {"cell_A": [[7.992, 0.0, 0.0], [0.0, 11.302, 0.0], [0.0, 0.0, 32.553]], "symbols": ["In", "As", "In", "P", "In", "P", "In", "As", "Al", "As", "Al", "P", "In", "P", "In", "P", "Al", "P", "Al", "P", "In", "P", "In", "Sb", "Al", "P", "Al", "P", "Al", "P", "In", "P", "In", "As", "In", "P", "In", "P", "In", "As", "Al", "As", "Al", "P", "In", "P", "In", "P", "Al", "P", "Al", "P", "In", "P", "In", "Sb", "Al", "P", "Al", "P", "Al", "P", "In", "P", "Ge", "Ge", "Ge", "Ge", "Ge", "Ge", "Ge", "Ge", "Ge", "Ge", "Ge", "Ge", "Ge", "Ge", "Ge", "Ge", "Ge", "Ge", "Ge", "Ge", "Ge", "Ge", "Ge", "Ge", "Ge", "Ge", "Ge", "Ge", "Ge", "Ge", "Ge", "Ge", "Ge", "Ge", "Ge", "Ge", "Ge", "Ge", "Ge", "Ge", "Ge", "Ge", "Ge", "Ge", "Ge", "Ge", "Ge", "Ge", "Ge", "Ge", "Ge", "Ge", "Ge", "Ge", "Ge", "Ge", "Ge", "Ge", "Ge", "Ge", "Ge", "Ge", "Ge", "Ge"], "positions_A": [[-0.001, 11.151, 0.966], [7.924, 1.337, 3.067], [2.073, 2.763, 2.948], [2.01, 4.302, 0.937], [7.979, 11.116, 5.154], [0.023, 1.197, 7.264], [2.038, 2.706, 7.273], [2.12, 4.165, 5.122], [7.968, 5.556, 1.022], [0.01, 7.064, 2.946], [2.068, 8.377, 3.006], [2.11, 9.746, 1.056], [0.054, 5.677, 5.153], [7.991, 6.885, 7.359], [2.041, 8.342, 7.244], [2.018, 9.628, 5.024], [4.005, 11.165, 1.022], [4.069, 1.215, 2.944], [5.923, 2.642, 2.825], [5.972, 4.198, 1.025], [4.016, -0.131, 5.116], [3.984, 1.104, 7.343], [5.969, 2.646, 7.34], [5.879, 4.062, 4.995], [4.01, 5.612, 1.099], [3.975, 6.959, 3.096], [5.916, 8.345, 3.019], [5.886, 9.723, 1.061], [3.932, 5.719, 5.144], [3.994, 6.766, 7.256], [5.95, 8.326, 7.233], [5.978, 9.599, 5.03], [0.008, 11.071, 9.336], [7.919, 1.365, 11.36], [2.076, 2.787, 11.263], [2.005, 4.293, 9.252], [7.974, 11.094, 13.432], [0.023, 1.18, 15.579], [2.016, 2.743, 15.598], [2.117, 4.177, 13.433], [7.979, 5.532, 9.284], [0.008, 7.06, 11.197], [2.075, 8.354, 11.27], [2.132, 9.728, 9.365], [0.048, 5.678, 13.42], [7.999, 6.965, 15.607], [2.024, 8.477, 15.53], [2.021, 9.633, 13.255], [4.002, 11.125, 9.311], [4.075, 1.25, 11.185], [5.922, 2.687, 11.135], [5.979, 4.214, 9.341], [4.02, -0.137, 13.349], [3.986, 1.165, 15.57], [5.993, 2.674, 15.674], [5.876, 4.06, 13.32], [4.0, 5.559, 9.314], [3.98, 6.939, 11.312], [5.913, 8.333, 11.277], [5.871, 9.712, 9.357], [3.932, 5.728, 13.398], [3.98, 6.884, 15.485], [5.961, 8.441, 15.537], [5.974, 9.588, 13.271], [0.009, 0.067, 17.635], [-0.003, 1.574, 19.578], [1.995, 2.984, 19.643], [1.991, 4.34, 17.629], [-0.001, 0.139, 21.572], [0.0, 1.55, 23.577], [1.998, 2.965, 23.621], [1.997, 4.382, 21.634], [-0.0, 0.131, 25.569], [0.002, 1.534, 27.562], [1.995, 2.954, 27.604], [1.998, 4.379, 25.615], [0.005, 0.15, 29.573], [-0.001, 1.549, 31.564], [2.026, 2.928, 31.563], [2.001, 4.378, 29.59], [0.002, 5.746, 17.608], [-0.004, 7.206, 19.585], [1.999, 8.603, 19.635], [2.003, 9.982, 17.641], [-0.003, 5.79, 21.591], [-0.001, 7.207, 23.59], [1.999, 8.617, 23.622], [1.999, 10.027, 21.622], [-0.002, 5.792, 25.592], [-0.001, 7.2, 27.594], [1.994, 8.618, 27.636], [1.998, 10.024, 25.625], [0.001, 5.795, 29.591], [-0.014, 7.104, 31.652], [2.019, 8.491, 31.606], [1.998, 10.018, 29.657], [3.987, 0.07, 17.641], [3.996, 1.584, 19.58], [5.995, 2.991, 19.653], [5.999, 4.344, 17.638], [3.995, 0.143, 21.576], [3.994, 1.548, 23.59], [5.992, 2.962, 23.632], [5.993, 4.38, 21.648], [3.995, 0.135, 25.592], [3.992, 1.54, 27.594], [5.996, 2.948, 27.616], [5.992, 4.375, 25.626], [3.99, 0.147, 29.607], [3.997, 1.462, 31.668], [5.965, 2.927, 31.57], [5.991, 4.382, 29.598], [3.991, 5.729, 17.557], [3.999, 7.204, 19.545], [5.993, 8.617, 19.622], [5.988, 9.994, 17.619], [3.997, 5.789, 21.565], [3.995, 7.202, 23.576], [5.991, 8.617, 23.618], [5.991, 10.028, 21.618], [3.996, 5.795, 25.588], [3.996, 7.209, 27.593], [5.996, 8.62, 27.634], [5.992, 10.024, 25.621], [3.995, 5.786, 29.58], [4.01, 7.074, 31.649], [5.974, 8.513, 31.586], [5.992, 10.036, 29.645]]}, "run_times": ["r²SCAN+rVV10 relaxation of a strained layer in VASP, 2 runs (4 to 32 atoms): 121 to 2,234 s each on 16 vCPUs (AMD EPYC).", "r²SCAN and HSE06 levels of a strained layer in VASP, 2 runs (4 to 32 atoms): 413 to 1,339 s each on 16 vCPUs (AMD EPYC).", "r²SCAN levels of a strained layer, without and with spin–orbit coupling, in VASP, 2 runs (4 to 32 atoms): 45 to 406 s each on 16 vCPUs (AMD EPYC).", "r²SCAN relaxation of the superlattice in VASP (128 atoms): 2,781 s on 60 vCPUs (AMD EPYC)."]}